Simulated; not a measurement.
{"series": "Mean threshold displacement energies of Ge", "what_changes": "the crystal", "about": "These values are gathered from the members' own records, and the series may have further members that aren't given here. A pair of members is compared in the methods that have both. The methods disagree on it if two put it in opposite orders, each by more than any stated margin, and it's otherwise too close to tell if one is within that margin. Signs are counted likewise. A percentage is null where the mean size is within the margin. Agreement between methods doesn't show that they're right.", "quantities": [{"quantity": "the mean over random directions of the threshold for any lasting damage, in eV", "methods_and_checks": ["Molecular dynamics in r²SCAN, in VASP, from rest, in cells of about 140 to 200 atoms. The damage may be among any of the crystal's elements, and not only the struck one. In tetrahedral semiconductors this method passed its check against measurements. It sets r²SCAN's least threshold for a vacancy and an interstitial, over 10 to 16 directions, against one study's least threshold for each atom, as measured by irradiation with electrons: Si in Si, 10.4 against 12.9 eV (−19%, Loferski and Rappaport, Phys. Rev. 111, 432 (1958)); Ge in Ge, 9.52 against 14.5 eV (−34%, Loferski and Rappaport, Phys. Rev. 111, 432 (1958)); C in diamond, 31.1 against 35 eV (−11%, Phys. Rev. B 14, 3690 (1976)); C in SiC (3C), 18 against 21 eV (−14%, Limoge, C. R. Physique 9, 370 (2008)); As in GaAs, 10.4 against 10 eV (+4%, Barry et al., IEEE Trans. Nucl. Sci. 37, 1726 (1990)); P in InP, 10.4 against 8 eV (+30%, Massarani and Bourgoin, Phys. Rev. B 34, 2470 (1986)); Ga in GaN, 23.7 against 19 eV (+25%, IEEE Trans. Nucl. Sci. (2002)). The median error is 19%, against a pass mark of 25%. Of the 13 pairs whose measured values differ by a factor of 1.5 or more, 11 are in the right order, against a mark of 80%, and the error in their log ratios is 32% of those ratios' size, against a mark of 50%. Our rule for an empty site was changed after InP's first results had been seen. That is 7 of the 14 atoms that were planned, and the rest were left out for their cost and their little use in chips. Indium in InP wasn't among them, as its two measurements disagree (3 to 4 eV, and 6.7), but our 10.4 eV is at least 55% over both, and with 6.7 the pairs' order would just miss its mark. Our damage may be among any element and has to last only a picosecond or less, whereas a measurement is put down to one element, and sees only defects that last far longer."], "members": [{"member": "Ge, bonded to 4 Ge, in Ge (diamond structure)", "note": "It's the mean of only 6 directions, with a standard error of 23%.", "r²SCAN": 23.3}, {"member": "Ge, bonded to 4 Si, in SiGe (zinc blende structure)", "note": "It's the mean of only 6 directions, with a standard error of 6%. In 3 of its 6 directions, the kick empties a site of another element, and none of Ge."}]}, {"quantity": "the mean over random directions of the threshold for a vacancy and an interstitial, in eV", "methods_and_checks": ["Molecular dynamics in r²SCAN, in VASP, from rest, in cells of about 140 to 200 atoms. The damage may be among any of the crystal's elements, and not only the struck one. In tetrahedral semiconductors this method passed its check against measurements. It sets r²SCAN's least threshold for a vacancy and an interstitial, over 10 to 16 directions, against one study's least threshold for each atom, as measured by irradiation with electrons: Si in Si, 10.4 against 12.9 eV (−19%, Loferski and Rappaport, Phys. Rev. 111, 432 (1958)); Ge in Ge, 9.52 against 14.5 eV (−34%, Loferski and Rappaport, Phys. Rev. 111, 432 (1958)); C in diamond, 31.1 against 35 eV (−11%, Phys. Rev. B 14, 3690 (1976)); C in SiC (3C), 18 against 21 eV (−14%, Limoge, C. R. Physique 9, 370 (2008)); As in GaAs, 10.4 against 10 eV (+4%, Barry et al., IEEE Trans. Nucl. Sci. 37, 1726 (1990)); P in InP, 10.4 against 8 eV (+30%, Massarani and Bourgoin, Phys. Rev. B 34, 2470 (1986)); Ga in GaN, 23.7 against 19 eV (+25%, IEEE Trans. Nucl. Sci. (2002)). The median error is 19%, against a pass mark of 25%. Of the 13 pairs whose measured values differ by a factor of 1.5 or more, 11 are in the right order, against a mark of 80%, and the error in their log ratios is 32% of those ratios' size, against a mark of 50%. Our rule for an empty site was changed after InP's first results had been seen. That is 7 of the 14 atoms that were planned, and the rest were left out for their cost and their little use in chips. Indium in InP wasn't among them, as its two measurements disagree (3 to 4 eV, and 6.7), but our 10.4 eV is at least 55% over both, and with 6.7 the pairs' order would just miss its mark. Our damage may be among any element and has to last only a picosecond or less, whereas a measurement is put down to one element, and sees only defects that last far longer."], "members": [{"member": "Ge, bonded to 4 Ge, in Ge (diamond structure)", "note": "It's the mean of only 6 directions, with a standard error of 23%.", "r²SCAN": 23.3}, {"member": "Ge, bonded to 4 Si, in SiGe (zinc blende structure)", "note": "It's the mean of only 6 directions, with a standard error of 20%. In 3 of its 6 directions, the kick empties a site of another element, and none of Ge.", "r²SCAN": 24.8}]}]}